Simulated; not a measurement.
{"formula": "Y3Co2Si2", "space_group": "Pbcm", "property": "relaxed structure and formation energy", "method": {"name": "r²SCAN", "program": "dft", "known_error": "On magnetic metals in our tests, it missed measured formation enthalpies by 0.08 eV per atom and volumes by 2% on average. Its competing phases and elements may have used any of our builds. Put on one zero, their energies agreed within 0.13 meV per atom in nine of ten, but about one magnetic run in fifty ended in another state."}, "notes": ["A learned potential took the relaxation's first steps, and DFT finished it. No distortion of lower symmetry was looked for, except any that an order of spins or orbitals brings, so the crystal may be unstable against one.", "The hull is built from a list of measured and predicted phases of these elements, in the same method. Most of those were relaxed by a learned potential and then loosely by DFT, which in a few left the potential's cell as it was.", "In our tests the cohesive energies of 22 transition metals missed by 0.4 eV per atom on average, and a compound carries its elements' errors in proportion.", "The states at the Fermi level are averaged over about 0.1 eV.", "A label such as Y1 counts that element's sites, in the structure's order.", "The formation energy is relative to hcp Y (ferromagnetic in r²SCAN, unlike the real metal; the moments lower that metal by about 40 meV per Y atom), ferromagnetic fcc Co (lower in r²SCAN than its usual form) and diamond Si.", "Our list of phases has no other structure of this formula, so none was compared.", "r²SCAN puts the magnetic metals Cr, Fe and Co too low in energy beside many of their compounds, so one that has been made can seem unstable, most of all where that element is among its competing phases. In our tests, the formation energies of CoSb, Co₂P, Zr₂Co, HfCo₂, FeGe, FeSi and Cr₃Si lay about 0.1 to 0.2 eV per atom above measured ones, but those of Pt's alloys with Cr or Fe (CrPt₃, FePt, FePt₃ and Fe₃Pt) lay about as far below."], "caution": "Some of these results are doubtful; see the notes after them.", "structure": {"cell": {"a": 5.552, "b": 7.599, "c": 12.525}, "sites": [["Y", "4d", 0.1264, 0.2495, 0.25], ["Y", "8e", 0.3617, 0.6067, 0.602], ["Co", "8e", 0.1363, 0.5254, 0.0851], ["Si", "4c", 0.1001, 0.25, 0], ["Si", "4d", 0.3442, 0.597, 0.25]], "relaxed_in": "r²SCAN", "before_relaxation": {"source": "a calculated one from the Alexandria database", "space_group": "Pbcm", "cell": {"a": 5.559, "b": 7.62, "c": 12.568}, "sites": [["Y", "4d", 0.1281, 0.2485, 0.25], ["Y", "8e", 0.3632, 0.6076, 0.602], ["Co", "8e", 0.132, 0.5276, 0.0862], ["Si", "4c", 0.1078, 0.25, 0], ["Si", "4d", 0.3441, 0.5968, 0.25]]}}, "values": {"formation_energy_eV_per_atom": -0.578, "energy_above_hull_meV_per_atom": 48, "cohesive_energy_eV_per_atom": 5.03, "band_gap_eV": 0.0, "states_at_fermi_level_per_eV_per_atom": 0.47, "unenhanced_sommerfeld_coefficient_mJ_per_K2_per_mol_of_atoms": 1.12, "density_g_per_cm3": 5.54, "volume_Å3_per_atom": 18.87, "magnetic_order": "antiferromagnetic", "kind_of_order_is_decided_in_this_method": true, "net_moment_μB_per_formula_unit": 0.0, "dimensions_of_bonding": 3, "is_polar": false, "nearest_neighbours_Å": {"Co–Si": 2.36, "Y–Co": 2.73, "Y–Si": 2.86}, "neighbours": {"Y1": "5 Si at 2.86 to 3.16 Å, 4 Co (2 at 2.94 and 2 at 3.05 Å) and 6 Y (2 at 3.46, 2 at 3.53 and 2 at 3.56 Å)", "Y2": "4 Co at 2.73 to 3.07 Å, 5 Si at 2.92 to 3.43 Å and 5 Y at 3.36 to 3.56 Å", "Co": "3 Si (1 at 2.36, 1 at 2.40 and 1 at 2.43 Å), 1 Co at 2.64 Å and 6 Y at 2.73 to 3.07 Å", "Si1": "4 Co (2 at 2.36 and 2 at 2.40 Å) and 8 Y at 3.06 to 3.43 Å [icosahedron]", "Si2": "2 Co at 2.43 Å (117° apart) and 7 Y at 2.86 to 3.16 Å"}, "shortest_distances_of_other_pairs_Å": {"Si–Si": 3.96}, "lowest_mixture_of_other_formulas": [{"formula": "YCoSi", "space_group": "P4/nmm", "share_of_atoms": 0.446, "formation_energy_eV_per_atom": -0.702, "structure_is_by_analogy": true}, {"formula": "Y5Si3", "space_group": "P6_3/mcm", "share_of_atoms": 0.366, "formation_energy_eV_per_atom": -0.784, "structure_is_from": "the Materials Project"}, {"formula": "Y3Co8", "space_group": "Im-3m", "share_of_atoms": 0.189, "formation_energy_eV_per_atom": -0.14, "structure_is_by_analogy": true}], "energy_above_that_mixture_meV_per_atom": 48}, "notes_on_the_results": {"notes": ["The relaxed crystal is itself among the listed phases, one built by analogy with a form of Y₃Rh₂Si₂.", "DFT often gives a metal weak moments that the real one lacks, so this one's may not be real."]}, "run_times": {"relaxation_and_ground_state": ["The learned potential PET-OMat, first guess at the structure, which DFT may not use (28 atoms): 6 s on 4 vCPUs (AMD EPYC).", "r²SCAN single point (28 atoms, 24 k-points, spin-polarised): 1.7 min on 4 vCPUs (Intel Xeon).", "r²SCAN single point, 43 runs: from 16 s (28 atoms, 108 k-points, light settings) to 16 min (28 atoms, 108 k-points, spin-polarised, light settings) on 16 vCPUs, summing to 2.8 h.", "r²SCAN relaxation, 4 runs (28 atoms, spin-polarised): from 2.1 min (105 k-points, 6 steps) to 14 min (168 k-points, 5 steps) on 16 vCPUs (Intel Xeon), summing to 25 min.", "r²SCAN single point with band energies (28 atoms, 168 k-points, bands at 118 k-points, spin-polarised): 5.1 min on 16 vCPUs (Intel Xeon).", "Together these used 53 vCPU-hours."]}}